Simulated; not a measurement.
{"formula": "Sc2HfPd", "space_group": "P4/mmm", "property": "orbital make-up of the electronic states", "method": {"name": "r²SCAN, with Löwdin's projections of the states", "program": "our DFT code", "known_error": "In our tests on 61 crystals, our DFT code and VASP agreed within 0.05 eV on a centre and 1 point on a share nine times in ten, but another choice of orbitals often changes a share by 10 to 60% of itself, and typically moves a centre by 0.1 eV, or by 0.3 for an early metal's d and 0.7 for a metal's p."}, "notes": ["Our DFT code projects the states on free atoms' orbitals, made orthogonal by Löwdin's method, and our own script averages over energy, so counts and shares are approximate.", "The values leave out spin–orbit coupling."], "caution": "The crystal's structure or ground state is in some doubt; see the notes after the results.", "values": {"filled_shells": null, "shares_at_the_fermi_level_percent": null}, "structure": {"cell": {"a": 3.293, "c": 7.534}, "sites": [["Sc", "2g", 0, 0, 0.2844], ["Hf", "1c", 0.5, 0.5, 0], ["Pd", "1d", 0.5, 0.5, 0.5]], "relaxed_in": "r²SCAN", "starting_structure": "a calculated one from the Alexandria database"}, "ground_state": {"method": "r²SCAN", "program": "our DFT code", "energy_above_hull_meV_per_atom": 96, "magnetic_order": "antiferromagnetic"}, "notes_on_the_results": {"notes": ["A run for this analysis departs from the ground state's: a moment differs by 0.36 μB. So one of the two isn't converged, or they are in different states. For that reason its figures, which follow, don't count as the crystal's values. Filled states per atom, of the shells that this analysis covers, with their centre, and in brackets their mean energies around the 10% and the 90% mark: Sc 3d, 1.8 electrons at −1.62 eV (−4.02 to −0.17); Hf 5d, 3.2 electrons at −1.06 eV (−2.74 to −0.23); Pd 4d, 9.3 electrons at −3.71 eV (−4.42 to −2.63). Energies are from the Fermi level, and states are counted down to −12 eV, or −17 for Sc 3d and Hf 5d. A shell may have gaps between its marks, and a little weight in a distant band can pull either one far out. The d shell of Sc is wide enough to take in part of its neighbours' states, so its count can be too high.", "A run for this analysis departs from the ground state's: a moment differs by 0.36 μB. So one of the two isn't converged, or they are in different states. For that reason its figures, which follow, don't count as the crystal's values. States at the Fermi level, per eV and per atom of each element: Sc 3d 0.792, Hf 5d 1.050 and Pd 4d 0.090. So the states there are 48% Sc 3d, 32% Hf 5d, 3% Pd 4d and 18% in other orbitals. The d shell of Sc is wide enough to take in part of its neighbours' states, so its share can be too high. All the states, of both spins, per eV and atom: 0.829 at the Fermi level. Below it they average 1.019 over 0.3 eV and 0.947 over 1.5 eV, and above it 1.063 and 1.019. Within 1.5 eV of the Fermi level, and averaged over about 0.1 eV, that density is highest (1.47) at −1.00 eV, and stays above half of that from −1.23 to −0.53 eV. It is lowest (0.38) at the lower end of that range.", "The remaining notes are on the crystal's structure and ground state.", "Only some starts reach its moments, and DFT often gives such a metal moments that the real one lacks, so this one's may not be real."]}, "run_times": {"this_property": ["Our DFT code, r²SCAN single point with density of states, 4 runs (8 atoms, 15×15×15 k-mesh for the density of states, spin-polarised): from 30 s (8×8×8 k-mesh) to 74 s (12×12×12 k-mesh) on 16 vCPUs (AMD EPYC), summing to 3.1 min."]}}